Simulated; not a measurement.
{"formula": "Ba2CaLaS4", "space_group": "P2/m", "property": "plasma frequency and Fermi velocity", "method": {"name": "r²SCAN+rVV10", "program": "The DFT code and BoltzTraP2 26.3.1", "known_error": "In our tests on 28 metals, its plasma frequencies missed the measured ones by 13% in the median and were mostly too high, most of all in the magnets Fe and FeSn, at 1.7 and 2.6 times the measured."}, "notes": ["BoltzTraP2 interpolated the bands from 708 irreducible k-points. The sums over the Fermi surface are at 300 K, without spin–orbit coupling. The plasma frequency is Drude's, unscreened. All electrons are taken to have one mean free path λ, which isn't calculated. Correlations that make electrons heavier are left out."], "values": {"plasma_frequency_eV": 3.19, "rms_fermi_velocity_1e5_m_per_s": 6.53, "resistivity_times_mean_free_path_1e-16_ohm_m2": 31.7, "lowest_plasma_frequency_eV": 2.99, "highest_plasma_frequency_eV": 3.3, "resistivity_times_mean_free_path_along_best_axis_1e-16_ohm_m2": 29.7, "resistivity_times_mean_free_path_along_worst_axis_1e-16_ohm_m2": 36.2}, "structure": {"cell": {"a": 7.359, "b": 4.257, "c": 7.529, "beta": 109.1}, "sites": [["Ba", "1a", 0, 0, 0], ["Ba", "1e", 0.5, 0.5, 0], ["Ca", "1f", 0, 0.5, 0.5], ["La", "1g", 0.5, 0, 0.5], ["S", "2m", 0.2385, 0, 0.7213], ["S", "2n", 0.2559, 0.5, 0.2767]], "relaxed_in": "r²SCAN+rVV10", "starting_structure": "a calculated one from the Alexandria database"}, "ground_state": {"method": "r²SCAN+rVV10", "program": "dft", "energy_above_hull_meV_per_atom": 43, "magnetic_order": "none"}, "notes_on_the_results": {"notes": ["The plasma frequency is 3.30 eV along b, 3.28 along [101] and 2.99 along [10−1], with a root mean square of 3.19. On their own k-mesh, these sums have 0.25 states per eV and atom at the Fermi level.", "The resistivity times λ is 29.7 × 10⁻¹⁶ Ω m² at 2° from [101], 30.1 along b and 36.2 along [10−1], with a harmonic mean of 31.7."]}, "run_times": {"this_property": ["r²SCAN+rVV10 single point with band energies, 5 runs (8 atoms, 224 k-points): from 10 s (bands at 100 k-points) to 15 s (bands at 320 k-points) on 16 vCPUs (AMD EPYC), summing to 63 s.", "BoltzTraP2, band interpolation and Boltzmann transport, 3 runs (8 atoms, 2 bands): from 3 s (100 irreducible k-points) to 4 s (708 irreducible k-points) on 4 vCPUs (Intel Xeon), summing to 10 s.", "Together these used 17 vCPU-minutes."]}}